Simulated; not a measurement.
{"formula": "Ni2CoSe2", "space_group": "Ibam", "property": "magnetocrystalline anisotropy and orbital moments", "method": {"name": "r²SCAN with spin–orbit coupling, in the projected form, by second variation, summed by tetrahedra, without the spins' canting", "program": "dft", "known_error": "On 20 ferromagnetic metals in our tests, given their measured structures and orders, it had the measured easy direction for 16 and the anisotropy constant within a factor of two for 10, but another order can reverse its sign. r²SCAN has no unique form for spins that can tilt. On 60 random magnets with small cells, in the DFT code but with smearing, older PAW data and coarser k-meshes, the spin–orbit part in its multicollinear form, which we trust less, differed from the projected form's by a median of 21%, and had the other sign for 6."}, "notes": ["In the calculated order, spins are parallel out to 2.44 Å, and opposed in all of the Co–Ni pairs at 2.67 Å and in none of the Ni–Ni pairs at 2.88 Å. The real crystal's pattern can be another.", "The anisotropy is for 0 K, and includes the dipolar energy. We haven't tested the orbital moments against measurements."], "caution": "The crystal's structure or ground state is in some doubt; see the notes after the results.", "structure": {"cell": {"a": 5.741, "b": 9.827, "c": 4.882}, "sites": [["Ni", "8j", 0.1331, 0.3892, 0], ["Co", "4a", 0, 0, 0.25], ["Se", "8j", 0.2367, 0.1428, 0]], "relaxed_in": "r²SCAN", "starting_structure": "a calculated one from the Alexandria database"}, "values": {"anisotropy_constant_MJ_per_m3": 0.42, "anisotropy_energy_meV_per_magnetic_atom": 0.06, "easy_axis": "c", "hard_axis": "b", "direction_is_clear_of_the_k_point_error": true, "orbital_moments_μB": {"spins along c": {"Ni": 0.026, "Co": 0.042}, "spins along a": {"Ni": 0.039, "Co": 0.025}}}, "ground_state": {"method": "r²SCAN", "program": "dft", "energy_above_hull_meV_per_atom": 128, "magnetic_order": "antiferromagnetic", "kind_of_order_is_decided_in_this_method": false}, "notes_on_the_results": {"notes": ["Spin–orbit coupling is added to the collinear state by second variation. In r²SCAN the spin moments within atomic spheres are Ni ±0.43, Co ±0.68 μB. The magnetic atoms are taken to be those of Ni and Co.", "The easiest direction is c. Spins along a cost 0.060 meV per magnetic atom more, and along b, the hardest, 0.078. The barrier between the first two is K = 0.42 MJ/m³, to within about 0.02 from the k-points and how they are summed.", "In meV per magnetic atom, the energy along a less that along c is made of +0.058 from spin–orbit coupling in second variation with smearing, −0.001 from removing the smearing and +0.004 from the dipolar fields between the atoms (without a sample's shape). Half the change in each element's spin–orbit energy is Ni −0.007, Co +0.064, Se +0.001. That splits what two elements cause together equally between them, and would add up to the first part if second order were exact.", "Orbital moments are means over a site's atoms, projected on orthogonalised (Löwdin) atomic orbitals, in second variation, and positive where parallel to the atom's spin.", "The dipolar part is summed over the spin density of the run without spin–orbit coupling. It leaves out each atom's field on itself, taking an atom to be all the points that lie nearest to it. With touching spheres as the atoms, it would be +0.003 meV per magnetic atom, in place of +0.004.", "In its projected form, r²SCAN sees the spin density only along the direction that is being tested, so a tilt of the spins away from that direction has no exchange field. Symmetry lets the spins cant when they lie along some of these directions. The projected form leaves out the energy of that canting, which can exceed the whole anisotropy, and reverse its sign.", "The finest k-mesh has 1,280 points. The directions' energies are summed on it by tetrahedra, which have no smearing but converge more slowly with the k-mesh. The density, the spin and orbital moments and the elements' shares have a Gaussian smearing of 0.1 eV. The PAW data and the cutoff, of 561 eV, are the defaults of the DFT code.", "The remaining notes are on the crystal's structure and ground state.", "DFT often gives a metal weak moments that the real one lacks, so this one's may not be real."]}, "run_times": {"this_property": ["r²SCAN single point (20 atoms, 160 k-points, spin-polarised): 42 s on 16 vCPUs (Intel Xeon).", "NumPy and SciPy, dipolar sum over the spin density: 10 s on 16 vCPUs (Intel Xeon).", "r²SCAN single point with force-theorem magnetic anisotropy, continued from the converged state (20 atoms, 160 k-points, 1,280-point k-mesh for the non-self-consistent bands, spin-polarised): 9.0 min on 16 vCPUs (Intel Xeon).", "Together these used 2.6 vCPU-hours."]}}